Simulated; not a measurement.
{"formula": "CuNpF6", "space_group": "P-1", "property": "relaxed structure and formation energy", "method": {"name": "r²SCAN+U (U = 1 eV on Np)", "program": "dft", "known_error": "On 18 oxides and halides of Np and Pu in our tests, each left out of the fit of its elements' energies, it missed measured formation enthalpies by 0.04 eV per atom on average, but, partly against estimated enthalpies, it put some halides 0.05 to 0.27 too low."}, "notes": ["The values with spin–orbit coupling rest on a further run, with no atom moved and the spins started along c. All the others leave it out.", "The hull is built from a list of measured and predicted phases of these elements, in the same method. Most of those were relaxed by a learned potential and then loosely by DFT, which in a few left the potential's cell as it was.", "The energies of the metals with a U, and of O₂, F₂ and Cl₂, each have a shift that is fitted to measured formation enthalpies.", "In our tests on halides, partly against estimated enthalpies, the method favoured trivalent Np too much, by up to 0.25 eV per atom, which bears on the energy above the hull.", "A label such as F1 counts that element's sites, in the structure's order.", "The formation energy is relative to fcc Cu, Np's fitted energy and F₂'s fitted energy.", "The moments on neptunium are the spins alone, without the orbital moment, which opposes the spin and is usually as large or larger. The real moments on neptunium, and their order, may be quite different, or they may vanish.", "Neptunium has no stable isotope, so this crystal is radioactive.", "The formation energy isn't corrected for spin–orbit coupling.", "r²SCAN+U can choose the wrong magnetic order, or give one to a crystal that really has none."], "caution": "Some of these results are doubtful; see the notes after them.", "structure": {"cell": {"a": 5.147, "b": 5.229, "c": 5.663, "alpha": 89.81, "beta": 64.19, "gamma": 63.02}, "sites": [["Cu", "1a", 0, 0, 0], ["Np", "1g", 0, 0.5, 0.5], ["F", "2i", 0.1293, 0.0993, 0.2411], ["F", "2i", 0.1464, 0.2293, 0.7678], ["F", "2i", 0.4993, 0.6, 0.7442]], "relaxed_in": "r²SCAN+U (U = 1 eV on Np)", "before_relaxation": {"source": "a calculated one from the Open Quantum Materials Database", "left_out_as_compressed": true, "compared_with": "the relaxed cell, which is over 3% larger"}}, "values": {"formation_energy_eV_per_atom": -3.111, "energy_above_hull_meV_per_atom": 56, "band_gap_eV": 1.06, "gap_is_direct": false, "least_direct_gap_eV": 1.16, "density_g_per_cm3": 5.8, "volume_Å3_per_atom": 14.83, "magnetic_order": "ferrimagnetic", "kind_of_order_is_decided_in_this_method": true, "net_moment_μB_per_formula_unit": 2.0, "band_gap_with_spin_orbit_eV": 0.98, "dimensions_of_bonding": 3, "is_polar": false, "nearest_neighbours_Å": {"Cu–F": 1.92, "Np–F": 2.12}, "neighbours": {"Cu": "6 F (4 at 1.92 and 2 at 2.23 Å) [CuF₆ octahedron, uneven bonds, angles 86 to 94°]", "Np": "6 F (2 at 2.12 and 4 at 2.21 Å) [NpF₆ octahedron]", "F1": "1 Cu at 1.92 Å and 1 Np at 2.21 Å", "F2": "1 Cu at 1.92 Å and 1 Np at 2.21 Å", "F3": "1 Np at 2.12 Å and 1 Cu at 2.23 Å"}, "shortest_distances_of_other_pairs_Å": {"Cu–Np": 3.85}, "lowest_mixture_of_other_formulas": [{"formula": "NpF4", "space_group": "C2/c", "share_of_atoms": 0.625, "formation_energy_eV_per_atom": -3.96, "structure_is_from": "OQMD"}, {"formula": "CuF2", "space_group": "P2_1/c", "share_of_atoms": 0.375, "formation_energy_eV_per_atom": -1.847, "structure_is_from": "the Materials Project"}], "energy_above_that_mixture_meV_per_atom": 56}, "notes_on_the_results": {"notes": ["DFT reaches this structure both by itself and after a learned potential has taken the relaxation's first steps. No distortion of lower symmetry was looked for, except any that an order of spins or orbitals brings, so the crystal may be unstable against one.", "The crystal's relaxation began in space group R-3 with 8 atoms in the primitive cell, and didn't keep that symmetry.", "Through its 6 F, Cu shares corners with 6 Np. Through its 6 F, Np shares corners with 6 Cu.", "No other structure of this formula was found to lie lower.", "Occupations of the f shells' natural orbitals, out of 1 for each spin, with U = 1 eV on Np: Np, majority 1.00, 0.99 × 2, 0.15, 0.10 × 2, 0.00 and minority 0.11, 0.08 × 2, 0.03 × 2, 0.02, 0.00. These 5f orbitals are found without spin–orbit coupling, which would mix them, so the real states are combinations of them.", "The electrons with a U may settle in several states, and this is the lowest that a search found in this cell.", "The band gap is indirect, from the zone-boundary point k = (0.5, 0, 0.5) to the zone-boundary point k = (0.5, 0, 0). Both edges of the gap belong to the majority spin. The least direct gap within one spin lies at a point near k = (0.33, 0.01, 0.08). Here k is in the reciprocal axes of the conventional cell.", "The crystal has moments on Cu, which has no U, and in our tests on such compounds the gap in r²SCAN+U was typically a third of HSE06's."]}, "run_times": {"relaxation_and_ground_state": ["The learned potential PET-OMat, first guess at the structure, which DFT may not use (8 atoms): 9 s on 4 vCPUs (Intel Xeon).", "r²SCAN+U single point, 31 runs: from 21 s (8 atoms, 60 k-points, light settings) to 6.0 min (8 atoms, 4×4×4 k-mesh, spin-polarised) on 4 vCPUs (Intel Xeon), summing to 65 min.", "r²SCAN+U single point, 3 runs (spin-polarised): from 86 s (8 atoms, 294 k-points) to 3.0 min (16 atoms, 168 k-points) on 16 vCPUs (Intel Xeon), summing to 6.0 min.", "r²SCAN+U search for the lowest filling of the orbitals, 5 runs (8 atoms, spin-polarised, light settings): from 46 s (3×3×3 k-mesh) to 2.0 min (16 k-points) on 4 vCPUs (Intel Xeon), summing to 6.1 min.", "r²SCAN+U relaxation, 6 runs (8 atoms, spin-polarised): from 39 s (100 k-points, 2 steps) to 7.0 min (5×5×5 k-mesh, 22 steps) on 16 vCPUs, summing to 12 min.", "r²SCAN+U relaxation (8 atoms, 98 k-points, spin-polarised, 7 steps): 4.8 min on 4 vCPUs (Intel Xeon).", "r²SCAN+U single point with band energies, 3 runs (8 atoms, 336 k-points, spin-polarised): from 30 s (bands at 15 k-points) to 50 s (bands at 259 k-points) on 16 vCPUs, summing to 2.1 min.", "r²SCAN+U single point with band energies (8 atoms, 60 k-points, bands at 19 k-points, spin-polarised): 76 s on 4 vCPUs (Intel Xeon).", "r²SCAN+U+SOC single point with band energies (8 atoms, 60 k-points, bands at 19 k-points): 61 s on 16 vCPUs (Intel Xeon).", "Together these used 11 vCPU-hours."]}}